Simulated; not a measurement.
{"formula": "NaBr7", "space_group": "P-1", "property": "orbital make-up of the electronic states", "method": {"name": "r²SCAN+rVV10, with Löwdin's projections of the states", "program": "our DFT code", "known_error": "In our tests on 61 crystals, our DFT code and VASP agreed within 0.05 eV on a centre and 1 point on a share nine times in ten, but another choice of orbitals often changes a share by 10 to 60% of itself, and typically moves a centre by 0.1 eV, or by 0.3 for an early metal's d and 0.7 for a metal's p."}, "notes": ["Our DFT code projects the states on free atoms' orbitals, made orthogonal by Löwdin's method, and our own script averages over energy, so counts and shares are approximate.", "A shell's centre is the mean energy of the middle 80% of its filled states, over all its element's atoms, and its marks are the means around their 10% and 90% points. Its count includes its share of the bonds, so a formally empty shell has one too.", "Energies are from the valence-band top, and states are counted down to −17 eV. A shell may have gaps between its marks, so its centre is a mean and needn't be a level. Weight in a distant band can pull a mark far out, and the centre too.", "The shares of the highest filled and the lowest empty state are means over any states that are degenerate with them. Those within 0.3 eV can differ, since a flatter band nearby can outweigh that state.", "The rest of the states lies in shells that aren't named, such as most elements' outer s, or in no orbital, as between the atoms. Most metals' empty p shells aren't projected on, so their neighbours' counts and shares take in part of that weight.", "These states are calculated without spin–orbit coupling, which would split Br 4p.", "The remaining notes are on the crystal's structure and ground state.", "The gap of a halide in r²SCAN+rVV10 is typically 25 to 35% too narrow, by our tests."], "caution": "The crystal's structure or ground state is in some doubt; see the notes after the results.", "values": {"filled_shells": {"Br 4p": {"electrons_per_atom": 5.1, "centre_eV": -2.16, "lower_mark_eV": -4.9, "upper_mark_eV": -0.6}}, "shares_within_0.3_eV_of_the_valence_band_top_percent": {"Br 4p": 99, "the rest": 1}, "shares_within_0.3_eV_of_the_conduction_band_bottom_percent": {"Br 4p": 94, "the rest": 6}, "shares_of_the_highest_filled_state_percent": {"Br 4p": 100}, "shares_of_the_lowest_empty_state_percent": {"Br 4p": 93, "the rest": 7}}, "structure": {"cell": {"a": 8.923, "b": 8.171, "c": 8.467, "alpha": 98.64, "beta": 116.14, "gamma": 105.75}, "sites": [["Na", "2i", 0.2465, 0.4657, 0.2945], ["Br", "2i", 0.0333, 0.7849, 0.582], ["Br", "2i", -0.0333, 0.3058, 0.748], ["Br", "2i", 0.042, 0.8806, 0.8721], ["Br", "2i", 0.2799, 0.5654, -0.0476], ["Br", "2i", 0.4924, 0.2812, 0.3012], ["Br", "2i", 0.5745, 0.8313, 0.1517], ["Br", "2i", 0.4368, 0.2002, 0.5479]], "relaxed_in": "r²SCAN+rVV10", "starting_structure": "a calculated one from the Open Quantum Materials Database"}, "ground_state": {"method": "r²SCAN+rVV10", "program": "our DFT code", "energy_above_hull_meV_per_atom": 32, "magnetic_order": "none"}, "notes_on_the_results": {"notes": ["The remaining notes are on the crystal's structure and ground state.", "The crystal's relaxation moved far from the starting structure.", "Started from a learned potential's guess instead, DFT relaxes the crystal into another form, with space group P-1 and 31.72 Å³ per atom, which is 4 meV per atom lower."]}, "run_times": {"this_property": ["Our DFT code, r²SCAN+rVV10 single point with density of states (16 atoms, 4×4×4 k-mesh, 8×8×8 k-mesh for the density of states): 72 s on 16 vCPUs (Intel Xeon)."]}}